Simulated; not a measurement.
{"formula": "MgInAlS4", "space_group": "I-4", "property": "lattice thermal conductivity", "of": {"temperature_K": 600}, "method": {"name": "the phonons' Boltzmann equation with three-phonon, four-phonon and isotope scattering, and wave-like tunnelling between branches, on forces from r²SCAN", "program": "The DFT code, phono3py 4.13 and FourPhonon 1.3, with our own scripts for the force constants", "known_error": "In our test of r²SCAN near 300 K on 44 crystals that are bonded in three dimensions, it lay typically 13% above single crystals' measured values and 50% above polycrystals', and one in ten was off by a factor of 2."}, "notes": ["In and Al are ordered here on sites with like surroundings, over which a real sample may mix them at random. The conductivity is the ordered model's. Scattering by disorder is left out, so the disordered alloy's may be several times lower, above all where it mixes unlike masses.", "The conductivity is a mean over directions, for the perfect lattice as it is at 0 K, whether or not that survives to this temperature.", "The force constants were fitted to the forces in 206 randomly displaced supercells, with Born charges found by perturbation theory with r²SCAN.", "The strongest bonds set the cubic forces' share, which says little of a loosely held atom.", "The carriers' medians are weighted by the heat that each mode carries, and that of the free path needn't be the product of the other two. These medians follow whichever modes still carry the heat, so more scattering can raise them.", "Branches are counted from the lowest at each wavevector.", "The phonons' mesh has 1,694 wavevectors, and a listed mode's share of the heat is that of all its equivalent wavevectors together. The modes nearest Γ also stand for the longer waves that the mesh misses, so their shares, and those of the lowest frequencies, depend on the mesh. The four-phonon rates are sampled at random, so the lifetime and share of a mode that is scattered mostly that way can be far off.", "Tunnelling between branches is in the conductivity, and is left out of the shares of the heat and of the medians.", "Wavevectors q are in the reciprocal axes of the conventional cell.", "The remaining notes are on the crystal's structure and ground state.", "The gap in r²SCAN is typically 20 to 30% too narrow, by our tests."], "values": {"conductivity_W_per_m_K": 3.6, "conductivity_by_axis_W_per_m_K": {"a": 3.3, "b": 3.3, "c": 4.2}, "isotopically_pure_conductivity_W_per_m_K": 3.6, "conductivity_in_100_nm_grains_W_per_m_K": 2.2, "conductivity_by_axis_within_one_100_nm_grain_W_per_m_K": {"a": 2.0, "b": 2.0, "c": 2.6}, "frequency_below_which_heat_is_carried_in_100_nm_grains_cm-1": {"50%": 50, "90%": 115}, "percent_of_heat_by_the_lowest_three_branches_in_100_nm_grains": 87, "lattice_thermal_diffusivity_mm2_per_s": 2.2, "isochoric_heat_capacity_MJ_per_m3_K": 1.66, "heat_carriers": {"median_free_path_nm": 53, "median_speed_km_per_s": 2.6, "median_lifetime_ps": 17, "percent_of_heat_capacity_that_carries_half_the_heat": 0.69}, "frequency_below_which_heat_is_carried_cm-1": {"50%": 38, "90%": 73}, "percent_of_heat_by_frequency_cm-1": {"0 to 20": 18, "20 to 40": 33, "40 to 60": 29, "60 to 80": 12, "80 to 100": 1, "100 to 120": 1, "120 to 140": 1, "over 140": 4}, "percent_of_heat_by_branch": {"1": 35, "2": 33, "3": 24, "4": 1, "5": 0, "6": 1, "7 to 21": 5}, "modes_that_carry_the_most_heat": [{"branch": 2, "at": "q = (1/11, 0, 0)", "equivalent_wavevectors": 4, "frequency_cm-1": 17, "speed_km_per_s": 3.1, "lifetime_ps": 120, "percent_of_heat": 3.9}, {"branch": 3, "at": "q = (1/11, 0, 0)", "equivalent_wavevectors": 4, "frequency_cm-1": 23, "speed_km_per_s": 4.2, "lifetime_ps": 62, "percent_of_heat": 3.6}, {"branch": 3, "at": "q = (1/11, 0, 1/7)", "equivalent_wavevectors": 8, "frequency_cm-1": 34, "speed_km_per_s": 4.7, "lifetime_ps": 28, "percent_of_heat": 3.3}, {"branch": 2, "at": "q = (1/11, 0, 1/7)", "equivalent_wavevectors": 8, "frequency_cm-1": 23, "speed_km_per_s": 3.3, "lifetime_ps": 44, "percent_of_heat": 2.5}, {"branch": 1, "at": "q = (1/11, 0, 0)", "equivalent_wavevectors": 4, "frequency_cm-1": 13, "speed_km_per_s": 2.5, "lifetime_ps": 120, "percent_of_heat": 2.5}, {"branch": 3, "at": "q = (0, 0, 1/7)", "equivalent_wavevectors": 2, "frequency_cm-1": 20, "speed_km_per_s": 4.2, "lifetime_ps": 100, "percent_of_heat": 2.4}, {"branch": 1, "at": "q = (1/11, 0, 1/7)", "equivalent_wavevectors": 8, "frequency_cm-1": 13, "speed_km_per_s": 1.9, "lifetime_ps": 110, "percent_of_heat": 2.2}, {"branch": 1, "at": "q = (0, 0, 1/7)", "equivalent_wavevectors": 2, "frequency_cm-1": 15, "speed_km_per_s": 3.1, "lifetime_ps": 150, "percent_of_heat": 2.0}], "heat_capacity_weighted_anharmonic_linewidth_percent_of_frequency": 2.6, "cubic_forces_at_classical_thermal_displacements_percent_of_harmonic": 27, "four_phonon_percent_of_heat_carrying_phonons_scattering": 16, "tunnelling_percent_of_conductivity": 4}, "structure": {"cell": {"a": 5.716, "c": 10.312}, "sites": [["Mg", "2a", 0, 0, 0], ["In", "2b", 0, 0, 0.5], ["Al", "2c", 0, 0.5, 0.25], ["S", "8g", 0.2371, 0.2599, 0.1368]], "relaxed_in": "r²SCAN", "starting_structure": "a calculated one, made by putting other elements into a structure from the Materials Project or the Crystallography Open Database and relaxing it with the learned potential PET-OMat"}, "ground_state": {"method": "r²SCAN", "program": "dft", "energy_above_hull_meV_per_atom": 15, "magnetic_order": "none"}, "notes_on_the_results": {"notes": ["The conductivity would be 19% higher without four-phonon scattering, and unchanged in the relaxation-time approximation.", "Our own correction for the longest sound waves, which phono3py's mesh samples poorly, gives 12% of the conductivity.", "The grains' walls are taken to scatter every phonon. The conductivity in grains includes 0.14 W/(m K) of tunnelling, which was calculated again with the walls' scattering added to the modes' widths. The values by axis within one grain include tunnelling.", "Tunnelling isn't calculated again for the mean values without four-phonon scattering and with one isotope of each element, but is held at 0.14 W/(m K).", "By the fitted force constants, the lowest optical mode at Γ is 102 cm⁻¹, moving the atoms mostly perpendicular to c, with 62% of its kinetic energy on S and 28% on In; and the lowest mode of the waves that double the cell, at q = (1/2, 0, 1/2), is 49 cm⁻¹, with 52% of its kinetic energy on In and 34% on S. A mode can be low because its atoms are heavy, so these shares needn't show which atom is held most loosely.", "A separate calculation of its harmonic spectrum, by frozen waves, found no imaginary mode at its own wavevectors."]}, "run_times": {"this_property": ["Drawing of randomly displaced supercells: 1 s on 4 vCPUs (AMD EPYC).", "r²SCAN single point, 180 runs: from 6 s (21 atoms, 12 k-points) to 27 s (35 atoms, 9 k-points) on 4 vCPUs, summing to 40 min.", "r²SCAN single point, 30 runs: from 5 s to 15 s (both of those: 35 atoms, 12 k-points) on 16 vCPUs (AMD EPYC), summing to 4.4 min.", "r²SCAN DFPT permittivity and Born charges with their ground state (7 atoms, 4×4×4 k-mesh, further k-points of its own for the field's response): 25 s on 4 vCPUs (AMD EPYC).", "phono3py and FourPhonon, phonon Boltzmann transport with three-phonon scattering and randomly sampled four-phonon processes, after a fit of force constants to given forces (7 atoms, 1,694 three-phonon q-points): 6.6 min on 16 vCPUs (AMD EPYC).", "Together these used 5.7 vCPU-hours."]}}